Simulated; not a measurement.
{"formula": "Li2LaIO6", "space_group": "R-3", "property": "relaxed structure and formation energy", "method": {"name": "r²SCAN", "program": "dft", "known_error": "On oxides and halides in our tests, it missed measured formation enthalpies by 0.07 eV per atom and volumes by 1% on average. Its competing phases and elements may have used any of our builds. Put on one zero, their energies agreed within 0.13 meV per atom in nine of ten, but about one magnetic run in fifty ended in another state."}, "notes": ["A learned potential took the relaxation's first steps, and DFT finished it. No distortion of lower symmetry was looked for, except any that an order of spins or orbitals brings, so the crystal may be unstable against one.", "The values with spin–orbit coupling rest on a further run, with no atom moved. All the others leave it out.", "The hull is built from a list of measured and predicted phases of these elements, in the same method. Most of those were relaxed by a learned potential and then loosely by DFT, which in a few left the potential's cell as it was.", "Our list of phases has no other structure of this formula, so none was compared.", "The gap in r²SCAN is typically 20 to 30% too narrow, by our tests."], "values": {"formation_energy_eV_per_atom": -1.893, "energy_above_hull_meV_per_atom": 0, "cohesive_energy_eV_per_atom": 4.43, "band_gap_eV": 3.74, "gap_is_direct": false, "least_direct_gap_eV": 3.89, "density_g_per_cm3": 4.97, "volume_Å3_per_atom": 12.56, "magnetic_order": "none", "formation_energy_with_spin_orbit_eV_per_atom": -1.884, "band_gap_with_spin_orbit_eV": 3.75, "least_direct_gap_with_spin_orbit_eV": 3.89, "dimensions_of_bonding": 3, "is_polar": false, "nearest_neighbours_Å": {"I–O": 1.88, "Li–O": 1.96, "La–O": 2.43}, "neighbours": {"Li": "6 O (3 at 1.96 and 3 at 2.32 Å) [LiO₆ octahedron, uneven bonds, angles 76 to 110°]", "La": "6 O at 2.43 Å [LaO₆ octahedron, angles 79 to 101°]", "I": "6 O at 1.88 Å [IO₆ octahedron]", "O": "1 I at 1.88 Å, 2 Li at 1.96 and 2.32 Å and 1 La at 2.43 Å"}, "shortest_distances_of_other_pairs_Å": {"Li–Li": 3.1, "Li–La": 3.13}, "lowest_mixture_of_other_formulas": [{"formula": "Li5IO6", "space_group": "P3_112", "share_of_atoms": 0.48, "formation_energy_eV_per_atom": -1.684, "structure_is_from": "the Materials Project"}, {"formula": "La3IO8", "space_group": "Cmcm", "share_of_atoms": 0.36, "formation_energy_eV_per_atom": -2.619, "structure_is_by_analogy": true}, {"formula": "La(IO3)3", "space_group": "Cc", "share_of_atoms": 0.13, "formation_energy_eV_per_atom": -1.065, "structure_is_from": "the Materials Project"}, {"formula": "O2", "space_group": "C2/m", "share_of_atoms": 0.03, "formation_energy_eV_per_atom": -0.028, "structure_is_from": "the Materials Project"}], "energy_above_that_mixture_meV_per_atom": -3}, "structure": {"cell": {"a": 5.167, "c": 16.291}, "sites": [["Li", "6c", 0, 0, 0.1924], ["La", "3a", 0, 0, 0], ["I", "3b", 0, 0, 0.5], ["O", "18f", 0.0093, 0.3035, 0.5657]], "relaxed_in": "r²SCAN", "before_relaxation": {"source": "a calculated one from the Alexandria database", "space_group": "R-3", "cell": {"a": 5.242, "c": 16.313}, "sites": [["Li", "6c", 0, 0, 0.1927], ["La", "3a", 0, 0, 0], ["I", "3b", 0, 0, 0.5], ["O", "18f", 0.0144, 0.3057, 0.5664]]}}, "notes_on_the_results": {"notes": ["Through its 6 O, Li shares a face with 1 La, edges with 3 Li and 3 I, and corners with 3 La. Through its 6 O, La shares faces with 2 Li, and corners with 6 Li and 6 I. Through its 6 O, I shares edges with 6 Li, and corners with 6 La.", "The formation energy is relative to bcc Li, double hcp La, solid I₂ and O₂ molecules.", "The relaxed crystal is itself among the listed phases, one from Alexandria.", "No moments survive from a start with parallel spins.", "The band gap is indirect, from a point near k = (0.37, 0.09, 0.54) to the zone-boundary point k = (0, 0.5, 1). The least direct gap lies at the zone-boundary point k = (0, 0.5, 1). Here k is in the reciprocal axes of the conventional cell."]}, "run_times": {"relaxation_and_ground_state": ["The learned potential PET-MAD, first guess at the structure, which DFT may not use (10 atoms): 20 s on 4 vCPUs (Intel Xeon).", "r²SCAN single point, 3 runs (10 atoms): from 6 s (4×4×4 k-mesh) to 9 s (320 k-points) on 4 vCPUs (Intel Xeon), summing to 24 s.", "r²SCAN relaxation (10 atoms, 81 k-points, 6 steps): 12 s on 4 vCPUs (Intel Xeon).", "r²SCAN single point with band energies, 2 runs (10 atoms, 81 k-points): 6 s (bands at 31 k-points) and 14 s (bands at 91 k-points) on 4 vCPUs (Intel Xeon).", "r²SCAN+SOC single point with band energies (10 atoms, 4×4×4 k-mesh, bands at 10 k-points): 14 s on 4 vCPUs (Intel Xeon).", "Together these used 6.0 vCPU-minutes."]}}